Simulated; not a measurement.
{"formula": "MgHg3Se4", "space_group": "P-43m", "property": "Seebeck coefficient against doping and temperature", "of": {"carriers": "holes"}, "method": {"name": "Boltzmann equation at a constant relaxation time, on HSE06's bands with spin–orbit coupling, as our own script fitted them to its levels and r²SCAN's", "program": "The DFT code and BoltzTraP2 26.3.1", "known_error": "In our tests on 16 doped crystals with gaps under 1 eV in r²SCAN, it missed 66 measured coefficients by 20 μV/K in the median, and nine in ten by under 70."}, "notes": ["BoltzTraP2 interpolated the bands from 86 k-points that symmetry leaves distinct, and misses further points near the edges by about 2 meV.", "Each mass is that of one parabolic band with as many holes and the same conductivity or Seebeck coefficient. Those are of the holes alone, and count the undoped crystal's own among them.", "While one sign of carrier conducts, the coefficient depends on how the relaxation time changes with energy, and not on its length. The second set of values has scattering in proportion to the density of states, which in doped crystals missed measurements by more, nearly always falling short, and sometimes had the wrong sign.", "Doping only moves the Fermi level in the static crystal's bands, which is crude at 10²¹ per cm³. Phonon drag and polarons are left out, and whether the crystal can be so doped or so heated isn't calculated.", "The remaining notes are on the crystal's structure and ground state.", "The ground state's two gaps alone don't show whether spin–orbit coupling has inverted the bands."], "caution": "Some of these results are doubtful; see the notes after them.", "structure": {"cell": {"a": 6.089}, "sites": [["Mg", "1a", 0, 0, 0], ["Hg", "3c", 0, 0.5, 0.5], ["Se", "4e", 0.2437, 0.2437, 0.2437]], "relaxed_in": "r²SCAN+rVV10", "starting_structure": "a calculated one, made by putting other elements into a structure from the Materials Project or the Crystallography Open Database and relaxing it with the learned potential PET-OMat"}, "values": {"net_doping_per_cm3": [1e+18, 1e+19, 1e+20, 1e+21], "seebeck_coefficient_microvolt_per_K": {"300 K": [510, 314, 137, 47], "600 K": [604, 414, 226, 94], "900 K": [108, 468, 289, 135]}, "seebeck_coefficient_with_scattering_by_density_of_states_microvolt_per_K": {"300 K": [456, 261, 92, 14], "600 K": [231, 344, 162, 37], "900 K": [-404, -32, 205, 64]}, "conductivity_over_relaxation_time_1e18_per_ohm_m_s": {"300 K": [0.037, 0.37, 3.6, 30], "600 K": [0.035, 0.34, 3.4, 30], "900 K": [0.07, 0.33, 3.2, 29]}, "undoped_seebeck_coefficient_microvolt_per_K": {"600 K": -426, "900 K": -277}, "undoped_seebeck_coefficient_with_scattering_by_density_of_states_microvolt_per_K": {"600 K": -507, "900 K": -325}, "undoped_conductivity_over_relaxation_time_1e18_per_ohm_m_s": {"600 K": 0.0079, "900 K": 0.11}, "undoped_carriers_of_each_sign_per_cm3": {"600 K": 2.2e+16, "900 K": 3.6e+17}, "fermi_level_below_the_valence_band_top_eV": {"300 K": [-0.09, -0.03, 0.06, 0.26], "600 K": [-0.24, -0.12, 0.02, 0.25], "900 K": [-0.4, -0.23, -0.04, 0.22]}, "conductivity_mass_in_electron_masses": {"300 K": [0.76, 0.76, 0.79, 0.93], "600 K": [0.82, 0.82, 0.84, 0.95], "900 K": [0.87, 0.87, 0.88, 0.97]}, "seebeck_mass_in_electron_masses": {"300 K": [1.1, 1.1, 1.2, 1.6], "600 K": [1.2, 1.2, 1.3, 1.7], "900 K": [1.4, 1.4, 1.4, 1.8]}, "highest_power_factor_over_relaxation_time_1e10_W_per_m_K2_s": {"300 K": 6.8, "600 K": 27, "900 K": 53}, "doping_at_that_power_factor_per_cm3": {"300 K": 1e+20, "600 K": 1e+21, "900 K": 1e+21}, "seebeck_coefficient_at_that_power_factor_microvolt_per_K": {"300 K": 126, "600 K": 94, "900 K": 135}, "with_a_coefficient_of_at_least_100_microvolt_per_K": {"highest_power_factor_over_relaxation_time_1e10_W_per_m_K2_s": {"600 K": 26}, "doping_at_that_power_factor_per_cm3": {"600 K": 8e+20}, "seebeck_coefficient_at_that_power_factor_microvolt_per_K": {"600 K": 101}}, "gap_of_these_bands_eV": 0.65}, "ground_state": {"method": "r²SCAN+rVV10", "program": "dft", "energy_above_hull_meV_per_atom": 37, "magnetic_order": "none"}, "notes_on_the_results": {"notes": ["The bands are r²SCAN's, corrected by a fit to HSE06's own levels at 34 k-points. Near the edges the fit misses a point that is left out of it by about 2 meV, on average.", "The bands have a gap of 0.65 eV, against a gap of 0.23 eV in r²SCAN with spin–orbit coupling.", "Within 0.3 eV of their top, the valence bands have maxima at Γ (one valley, shared by 2 bands).", "The undoped crystal's own electrons and holes change the coefficient by 10 μV/K or more up to 10¹⁹ per cm³ at 900 K, and the second set's often at heavier doping and lower temperature too. Those values hang on the gap, and on giving electrons and holes the same relaxation time.", "The undoped values hang on the gap, and the coefficient above all on the assumption that electrons and holes have the same relaxation time. At 600 K they hold only for a perfect crystal, since a real one's defects can outnumber so few carriers. At 300 K the gap is too wide for the sums to give them.", "The highest power factor is sought among the dopings of 10¹⁷ to 10²¹ per cm³ that give the coefficient the carriers' own sign, and leave the Fermi level within 0.5 eV of the gap. At 600 and 900 K it is still rising at one of those limits. At 600 K its coefficient is under 100 μV/K in size, so the carriers' own conduction of heat would leave a poor thermoelectric.", "The remaining notes are on the crystal's structure and ground state.", "In r²SCAN+rVV10, a gap as narrow as this crystal's is often half the real one, or less."]}, "run_times": {"this_property": ["r²SCAN single point, 2 runs (8 atoms): 5 s (54 k-points) and 7 s (256 k-points) on 4 vCPUs (AMD EPYC).", "r²SCAN single point with band energies, 3 runs (8 atoms, 5×5×5 k-mesh): from 6 s (bands at 2 k-points) to 10 s (bands at 36 k-points) on 4 vCPUs (AMD EPYC), summing to 25 s.", "r²SCAN+SOC single point with band energies, 3 runs (8 atoms, 5×5×5 k-mesh): from 15 s (bands at 19 k-points) to 22 s (bands at 39 k-points) on 16 vCPUs (AMD EPYC), summing to 59 s.", "r²SCAN+SOC single point with band energies, 2 runs (8 atoms, 5×5×5 k-mesh): 20 s (bands at 4 k-points) and 26 s (bands at 8 k-points) on 4 vCPUs (AMD EPYC).", "Gaussian-process model of a hybrid's correction to the bands, 3 runs: 1 to 2 s each on 4 vCPUs (AMD EPYC), summing to 4 s.", "HSE06+SOC single point with band energies, 3 runs (8 atoms, 3×3×3 k-mesh, light settings): from 85 s (bands at 9 k-points) to 2.4 min (bands at 12 k-points) on 16 vCPUs (AMD EPYC), summing to 5.6 min.", "BoltzTraP2, band interpolation and Boltzmann transport (8 atoms, 12 bands, 86 irreducible k-points): 7 s on 4 vCPUs (AMD EPYC).", "BoltzTraP2, band interpolation and search for valleys (8 atoms, 12 bands, 86 irreducible k-points): 7 s on 4 vCPUs (AMD EPYC).", "Together these used 1.9 vCPU-hours."]}}